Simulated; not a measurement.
{"formula": "PrP5", "space_group": "P2_1/m", "property": "effective masses", "method": {"name": "r²SCAN without spin–orbit coupling or phonons, as the bare bands' conductivity masses, averaged over each edge's carriers at 300 K", "program": "Our DFT code and BoltzTraP2 26.3.1"}, "notes": ["A carrier's mass is the harmonic mean over directions.", "The distance to the next band is the least at one k-point, among the states within 0.1 eV of the edge.", "Real 4f levels, which are left out, can lie within the gap, and then take the place of a band edge.", "Coordinates of k are in the reciprocal axes of the conventional cell.", "The remaining notes are on the crystal's structure and ground state.", "Pr is calculated as trivalent, with its 4f electrons held in the core, so their moment and levels are left out. Its PAW file is pslibrary's, regenerated with an added f projector that was set by agreement with VASP."], "caution": "Some of these results are doubtful; see the notes after them.", "values": {"electron_mass_mₑ": 0.49, "electron_masses_by_direction_mₑ": {"at 32° from the normal to the bc plane": 0.34, "at 32° from c": 0.49, "along b": 0.95}, "electron_density_of_states_mass_mₑ": 0.58, "effective_density_of_conduction_states_at_300_K_per_cm3": 1.1e+19, "conduction_bottom_at": "zone-boundary point k = (0, 0, 0.5)", "distance_to_the_next_conduction_band_eV": 0.71, "hole_mass_mₑ": 0.69, "hole_masses_by_direction_mₑ": {"at 15° from a": 0.39, "along b": 0.72, "at 15° from the normal to the ab plane": 2.5}, "hole_density_of_states_mass_mₑ": 0.81, "effective_density_of_valence_states_at_300_K_per_cm3": 1.8e+19, "valence_top_at": "zone-boundary point k = (0.5, 0, 0)", "distance_to_the_next_valence_band_eV": 0.2}, "structure": {"cell": {"a": 5.089, "b": 9.616, "c": 5.498, "beta": 102.16}, "sites": [["Pr", "2e", 0.0092, 0.25, 0.3495], ["P", "2e", 0.2954, 0.25, 0.9026], ["P", "4f", 0.2964, 0.5305, 0.4009], ["P", "4f", 0.3862, 0.5897, 0.0489]], "relaxed_in": "r²SCAN", "starting_structure": "a calculated one from the Materials Project"}, "ground_state": {"method": "r²SCAN", "program": "our DFT code", "energy_above_hull_meV_per_atom": 0, "magnetic_order_without_4f_moments": "none"}, "notes_on_the_results": {"notes": ["The gap of these bands, 0.16 eV, is well under HSE06's, 0.53, so their edges may be other states than the real ones, or have other shapes.", "The remaining notes are on the crystal's structure and ground state.", "In r²SCAN, a gap as narrow as this crystal's is often half the real one, or less."], "on_the_method": {"known_error": "These bands' gap is far from HSE06's, which our tests don't cover, and a light band's mass can then be off by a factor of two or more."}}, "run_times": {"this_property": ["Our DFT code, r²SCAN single point with band energies, 6 runs (12 atoms, 84 k-points): from 4 s (bands at 74 k-points) to 16 s (bands at 320 k-points) on 16 vCPUs (AMD EPYC), summing to 58 s.", "BoltzTraP2, band interpolation and Boltzmann transport (12 atoms, 3 bands, 667 irreducible k-points): 26 s on 4 vCPUs (Intel Xeon).", "Together these used 17 vCPU-minutes."]}}